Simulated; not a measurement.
{"material": "amorphous SiO₂/largely crystalline HfO₂ with an oxide layer of 50% V and 50% Y, at 3.6×10¹⁴ cations/cm²", "family": "thinner and thicker dipole layers between amorphous silica and largely crystalline hafnia", "design": {"dopant": "V", "codopant": "Y", "share": 50, "cations": 4}, "added_cations_1e14_per_cm2": {"V": 1.81, "Y": 1.81}, "method": "Learned potentials made this structure. NEP89 quenched the two films, and PET-MAD relaxed them, and then, with every mass set to 25 u, melted the middle of the stack at 5000 K, held it at 3200 K for 4.5 ps, cooled it to 1400 K in 9 ps and then to 100 K, and relaxed it. r²SCAN at 500 eV (PAW, Γ point, dipole correction) then relaxed it for up to 12 steps, towards 0.12 eV/Å. Atoms tagged 0 stayed where the potentials put them, and those tagged 2 moved as one body. The undoped stacks' and crystalline oxides' values were calculated beforehand in the DFT code, with the same PAW files. A threshold shift is the vacuum step of a blank, which is the same stack with a layer of HfO₂, less this stack's. The blank's layer has as many cations as this one. What HSE06 adds to the blank is taken from a blank with eight. No cell was tested for whether bonds still join the silica to the hafnia.", "check_against_measurements": "At this dose the method failed its check. With La, Al and Y, mean shifts from the blank were 0.165 V off, where predicting no shift gives 0.166, though the three came out in the measured order. From the stack with no layer, which wasn't the check's zero, they were 0.05 V off. The measured values were interpolated or scaled from other doses, and the other elements and quantities are unchecked at this one. No measured shift was compared for V. Measured with Y alone, in other stacks: −0.14 V for 0.1 nm of its oxide, and −0.22 V for 0.7 nm (Zheng et al., IEEE Transactions on Electron Devices, 2022).", "limits": "There is no silicon channel, gate metal or fixed charge, and the layer was put at the interface by hand. The potentials have no explicit long-range electrostatics. PET-MAD's energies favour large dipoles more than r²SCAN's do, so it probably exaggerates differences between layers. The slab's free faces can set its gap. The melt's height is fixed by an assumed volume for each oxide, which the added thickness mostly repeats.", "note": "This is one small glass. Its step scatters from glass to glass by 0.6 to 1.2 V, depending on the layer, so only the mean of many is a prediction. A state's shares are as the DFT code divides it among the atoms, and another division would give other shares.", "zero_of_the_shifts": "The blank only adds HfO₂ to HfO₂, which should shift nothing, yet its vacuum step lies 0.21 ± 0.05 V from that of the stack with no layer, for an unknown cause. So the zero of these shifts is unsure by about that much, and those from the blank were mostly more negative than the measured ones. This layer's mean shift is negative from the blank and positive from the stack with no layer, so the calculation doesn't show which way it moves a threshold.", "threshold_shift_of_all_cells_V": {"mean": -0.202, "standard_error": 0.075, "cells": 128, "mean_from_the_stack_with_no_layer": 0.011}, "r2SCAN": {"vacuum_step_hafnia_less_silica_eV": -1.539, "slab_gap_eV": 2.613, "highest_filled_state_shares": {"O": 0.95, "Si": 0.01, "Hf": 0.03, "V": 0.0, "Y": 0.0}, "lowest_empty_state_shares": {"O": 0.25, "Si": 0.02, "Hf": 0.0, "V": 0.73, "Y": 0.0}, "threshold_shift_V": 0.158, "largest_force_left_eV_per_angstrom": 0.093, "dopants": {"V": {"effective_coordination_number": 3.98, "oxygen_bond_angstrom": 1.738, "share_of_its_oxygens_on_Si": 0.5, "share_of_its_oxygens_on_Hf": 0.38}, "Y": {"effective_coordination_number": 5.27, "oxygen_bond_angstrom": 2.259, "share_of_its_oxygens_on_Si": 0.6, "share_of_its_oxygens_on_Hf": 0.5}}, "Si_O_Si_bridges": 41, "oxygens_on_one_Si": 14, "O_O_bonds": 0}, "structure_from_the_learned_potentials": {"cell_angstrom": [10.5, 10.5, 28.0], "elements": "O O Si O O O O O O O Si O O O Si Si O O Si Si O O Si Si O O Si O Si Si O Si Si Si Si Si O Si Si O Si O Si O O O O O Si O O O O O O Si O O O O O O O Si O O Si O O O O O Hf O O Hf O O O O O Hf Hf Hf O Hf O O O O Hf O O O Hf O O Hf Hf O O O O O O O Hf O O O Hf Hf Hf O O O O O O O O Hf O O O Hf Hf Hf O Hf O Hf O O Hf O O O O Hf Hf Hf O O O V O Y O O O Y O O V O", "tags": "010111010010110100001001011111000111000000000101000011110111110111111000211212212211112222212211112211211212211121122121221121121222211211221221111111111111", "positions_angstrom": [[8.918, 8.432, 8.327], [3.16, 10.45, 12.164], [9.775, 1.052, 7.093], [7.972, 10.158, 9.987], [10.021, 8.522, 10.733], [5.524, 10.411, 10.893], [4.837, 8.443, 7.925], [0.819, 7.512, 12.929], [6.283, 1.078, 8.541], [0.777, 1.049, 6.506], [7.515, 7.217, 12.297], [5.702, 6.305, 5.497], [0.776, 0.829, 11.337], [4.917, 6.559, 9.892], [7.134, 6.383, 6.369], [1.886, 0.87, 12.567], [3.78, 4.45, 5.242], [2.109, 9.531, 5.381], [1.842, 8.138, 6.223], [5.511, 2.351, 7.895], [7.087, 8.318, 13.408], [2.535, 3.349, 7.196], [4.111, 5.93, 5.892], [7.617, 2.838, 12.194], [6.579, 3.515, 7.673], [6.276, 3.464, 16.333], [0.383, 1.635, 9.949], [3.647, 5.58, 11.861], [7.13, 9.138, 14.798], [8.61, 8.692, 9.886], [4.159, 5.885, 7.516], [8.142, 3.76, 7.395], [2.794, 3.078, 8.765], [9.26, 4.3, 10.356], [2.251, 5.396, 10.89], [9.348, 8.88, 16.969], [8.94, 2.442, 6.794], [2.239, 0.499, 6.079], [9.228, 8.556, 6.737], [8.087, 7.658, 5.967], [5.133, 6.892, 8.36], [8.111, 5.044, 6.37], [3.501, 2.99, 5.931], [4.367, 2.756, 8.964], [4.866, 2.257, 6.421], [10.263, 3.026, 10.484], [2.849, 6.98, 5.574], [6.562, 2.896, 13.392], [3.508, 9.333, 8.254], [3.264, 0.193, 7.36], [6.653, 6.576, 7.911], [2.259, 8.384, 7.792], [7.584, 7.749, 10.74], [9.911, 10.358, 17.16], [9.868, 5.788, 10.419], [4.134, 9.662, 11.208], [0.204, 7.961, 6.279], [2.498, 4.419, 9.652], [7.19, 1.888, 10.965], [6.183, 6.242, 12.254], [4.417, 8.192, 11.84], [2.541, 2.323, 13.006], [8.663, 4.085, 8.906], [6.71, 0.637, 10.078], [3.353, 9.591, 9.803], [8.075, 4.217, 11.472], [4.836, 6.677, 11.486], [1.832, 1.907, 9.271], [9.058, 2.414, 12.946], [9.102, 10.183, 6.484], [2.8, 1.732, 5.148], [9.939, 0.973, 8.713], [10.319, 7.947, 22.425], [4.976, 0.347, 19.179], [7.346, 0.177, 14.438], [6.818, 2.699, 22.427], [0.71, 2.635, 17.343], [1.572, 3.992, 22.799], [3.319, 1.224, 21.038], [5.099, 5.715, 19.207], [10.317, 9.198, 20.841], [3.319, 2.698, 22.425], [2.723, 1.496, 15.195], [10.217, 6.637, 18.591], [8.548, 8.574, 15.554], [6.883, 6.943, 18.86], [8.569, 1.553, 22.851], [3.319, 6.475, 21.039], [6.82, 6.474, 21.039], [8.567, 9.242, 22.799], [8.569, 5.362, 21.326], [5.385, 8.186, 18.525], [10.32, 6.476, 21.035], [1.568, 1.551, 22.849], [6.361, 1.761, 15.075], [8.557, 5.726, 19.27], [3.11, 3.461, 15.602], [1.65, 4.359, 16.828], [3.319, 7.948, 22.426], [5.068, 1.552, 22.851], [8.592, 2.412, 15.676], [8.53, 8.134, 18.221], [10.318, 1.225, 21.039], [1.601, 6.166, 19.065], [3.365, 0.866, 17.079], [5.069, 6.802, 22.851], [10.224, 1.329, 18.471], [6.818, 9.197, 20.843], [10.318, 3.949, 20.845], [3.126, 8.678, 17.553], [6.843, 1.554, 18.763], [4.823, 9.736, 17.294], [6.82, 7.947, 22.426], [1.545, 0.817, 19.251], [5.268, 2.862, 18.834], [5.064, 3.993, 22.8], [8.565, 3.994, 22.801], [6.388, 0.757, 17.024], [6.819, 1.225, 21.039], [3.515, 5.84, 17.095], [8.571, 6.801, 22.851], [5.069, 0.112, 21.326], [8.489, 0.457, 19.283], [3.026, 3.617, 18.171], [3.318, 3.948, 20.841], [4.911, 4.406, 17.57], [8.216, 4.21, 16.889], [1.567, 0.112, 21.324], [6.82, 5.673, 17.311], [5.068, 5.362, 21.327], [5.068, 9.242, 22.799], [8.567, 0.113, 21.326], [6.818, 3.947, 20.843], [0.652, 3.07, 14.736], [3.347, 1.77, 18.869], [1.567, 9.242, 22.797], [8.993, 4.781, 14.91], [10.138, 5.146, 17.283], [3.319, 9.196, 20.842], [10.319, 2.698, 22.427], [3.451, 7.112, 18.613], [1.568, 5.362, 21.327], [1.567, 6.802, 22.851], [8.432, 2.81, 18.29], [1.421, 5.572, 15.157], [0.202, 7.07, 11.428], [1.744, 6.894, 10.495], [10.203, 6.78, 14.7], [4.553, 1.094, 14.742], [1.486, 0.349, 14.067], [1.215, 4.918, 12.023], [2.52, 4.406, 13.656], [0.058, 7.774, 16.866], [8.98, 6.705, 12.744], [9.513, 3.152, 14.451], [5.875, 8.879, 15.785]]}, "structure_after_r2SCAN": {"cell_angstrom": [10.5, 10.5, 28.0], "elements": "O O Si O O O O O O O Si O O O Si Si O O Si Si O O Si Si O O Si O Si Si O Si Si Si Si Si O Si Si O Si O Si O O O O O Si O O O O O O Si O O O O O O O Si O O Si O O O O O Hf O O Hf O O O O O Hf Hf Hf O Hf O O O O Hf O O O Hf O O Hf Hf O O O O O O O Hf O O O Hf Hf Hf O O O O O O O O Hf O O O Hf Hf Hf O Hf O Hf O O Hf O O O O Hf Hf Hf O O O V O Y O O O Y O O V O", "tags": "010111010010110100001001011111000111000000000101000011110111110111111000211212212211112222212211112211211212211121122121221121121222211211221221111111111111", "positions_angstrom": [[8.918, 8.432, 8.327], [3.18, 10.54, 12.117], [9.775, 1.052, 7.093], [7.976, 10.149, 9.982], [9.97, 8.516, 10.765], [5.534, 10.354, 10.873], [4.837, 8.443, 7.925], [0.714, 7.442, 12.97], [6.283, 1.078, 8.541], [0.777, 1.049, 6.506], [7.429, 7.184, 12.21], [5.702, 6.305, 5.497], [0.74, 0.792, 11.276], [4.853, 6.578, 9.882], [7.134, 6.383, 6.369], [1.846, 0.882, 12.485], [3.78, 4.45, 5.242], [2.109, 9.531, 5.381], [1.842, 8.138, 6.223], [5.511, 2.351, 7.895], [6.936, 8.306, 13.26], [2.535, 3.349, 7.196], [4.111, 5.93, 5.892], [7.564, 2.808, 12.156], [6.579, 3.515, 7.673], [6.046, 3.381, 16.14], [0.374, 1.639, 9.923], [3.57, 5.589, 11.851], [6.92, 9.096, 14.658], [8.59, 8.677, 9.877], [4.159, 5.885, 7.516], [8.142, 3.76, 7.395], [2.794, 3.078, 8.765], [9.246, 4.289, 10.361], [2.192, 5.4, 10.865], [9.06, 8.871, 16.876], [8.94, 2.442, 6.794], [2.239, 0.499, 6.079], [9.228, 8.556, 6.737], [8.087, 7.658, 5.967], [5.133, 6.892, 8.36], [8.111, 5.044, 6.37], [3.501, 2.99, 5.931], [4.367, 2.756, 8.964], [4.866, 2.257, 6.421], [10.263, 3.026, 10.478], [2.849, 6.98, 5.574], [6.448, 2.854, 13.292], [3.508, 9.333, 8.254], [3.264, 0.193, 7.36], [6.653, 6.576, 7.911], [2.259, 8.384, 7.792], [7.529, 7.715, 10.658], [9.602, 10.364, 17.034], [9.825, 5.79, 10.412], [4.116, 9.664, 11.198], [0.204, 7.961, 6.279], [2.479, 4.425, 9.634], [7.162, 1.887, 10.908], [6.115, 6.195, 12.182], [4.335, 8.19, 11.855], [2.412, 2.366, 12.95], [8.663, 4.085, 8.906], [6.701, 0.609, 10.061], [3.334, 9.584, 9.798], [8.068, 4.19, 11.478], [4.754, 6.678, 11.474], [1.833, 1.912, 9.267], [8.969, 2.305, 12.929], [9.102, 10.183, 6.484], [2.8, 1.732, 5.148], [9.939, 0.973, 8.713], [9.972, 7.747, 22.202], [4.645, 0.234, 18.981], [7.17, 0.13, 14.304], [6.471, 2.499, 22.205], [0.269, 2.782, 17.42], [1.224, 3.792, 22.577], [2.971, 1.024, 20.815], [4.761, 5.603, 18.986], [9.97, 8.998, 20.619], [2.972, 2.498, 22.203], [2.501, 1.54, 15.099], [9.858, 6.618, 18.466], [8.293, 8.52, 15.458], [6.518, 6.809, 18.647], [8.222, 1.353, 22.629], [2.971, 6.274, 20.817], [6.473, 6.274, 20.817], [8.22, 9.042, 22.577], [8.222, 5.161, 21.104], [5.063, 8.099, 18.277], [9.972, 6.276, 20.813], [1.22, 1.351, 22.627], [6.149, 1.682, 14.932], [8.207, 5.609, 19.051], [3.045, 3.509, 15.601], [1.312, 4.421, 16.833], [2.972, 7.748, 22.204], [4.721, 1.352, 22.628], [8.41, 2.286, 15.638], [8.204, 8.072, 18.08], [9.971, 1.025, 20.816], [1.257, 5.966, 18.765], [3.034, 0.812, 16.94], [4.722, 6.602, 22.629], [9.879, 1.311, 18.387], [6.471, 8.997, 20.62], [9.971, 3.749, 20.622], [2.815, 8.605, 17.323], [6.506, 1.48, 18.605], [4.508, 9.672, 17.068], [6.473, 7.746, 22.204], [1.212, 0.718, 19.064], [4.92, 2.766, 18.578], [4.717, 3.792, 22.577], [8.218, 3.794, 22.579], [6.105, 0.671, 16.866], [6.472, 1.024, 20.817], [3.211, 5.813, 16.897], [8.224, 6.601, 22.629], [4.721, -0.089, 21.104], [8.146, 0.358, 19.095], [2.692, 3.55, 18.052], [2.971, 3.748, 20.619], [4.531, 4.266, 17.262], [7.926, 4.147, 16.761], [1.22, -0.088, 21.102], [6.498, 5.605, 17.072], [4.721, 5.162, 21.104], [4.721, 9.042, 22.577], [8.22, -0.087, 21.104], [6.471, 3.747, 20.621], [0.567, 2.913, 14.826], [3.022, 1.7, 18.723], [1.22, 9.042, 22.575], [8.832, 4.601, 14.758], [9.759, 5.26, 17.035], [2.972, 8.996, 20.62], [9.972, 2.498, 22.205], [3.153, 7.053, 18.399], [1.221, 5.162, 21.104], [1.22, 6.601, 22.629], [8.055, 2.77, 18.187], [1.173, 5.485, 15.083], [0.147, 7.052, 11.445], [1.683, 6.898, 10.492], [9.974, 6.697, 14.694], [4.332, 1.057, 14.668], [1.392, 0.327, 13.947], [1.143, 4.92, 11.984], [2.417, 4.451, 13.649], [-0.184, 7.816, 16.822], [8.87, 6.676, 12.709], [9.409, 2.986, 14.46], [5.612, 8.836, 15.576]]}, "run_times": ["melt and quench of 2 cells with the learned potential PET-MAD, 64 runs (156 atoms): 1,928 to 7,287 s each on 4 vCPUs (AMD EPYC, Intel Xeon).", "r²SCAN relaxation, 128 runs (156 atoms): 80 to 894 s each on 16 vCPUs (AMD EPYC, Intel Xeon).", "HSE06 single point, 4 runs (156 atoms): 507 to 569 s each on 16 vCPUs (AMD EPYC)."]}